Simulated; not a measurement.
{"formula": "C4H14Br2N2O", "space_group": "C2/c", "property": "Bader charges", "method": {"name": "r²SCAN+rVV10, with Bader's analysis of the density", "program": "our DFT code", "known_error": "In our tests on over 100 crystals, our DFT code's and VASP's mean charges of an element differed by 0.01 e in the median, and by about 0.3 e at most, in perchlorates, where our DFT code's match a calculation with all the electrons."}, "notes": ["Sites are numbered by element in the order of the structure's list, and are given only where an element's atoms differ by 0.05 e or more.", "A Bader charge is not an oxidation state: in a salt it's usually smaller, and in an alloy it also counts how the atoms share the space.", "Our own script averages the atoms' charges, and gives any maximum of the density on a bond between two like atoms of a non-metal or metalloid to those atoms.", "The remaining notes are on the crystal's structure and ground state.", "In a crystal of molecules, the gap in r²SCAN+rVV10 was typically 35 to 45% narrower than by G₀W₀ in our tests."], "structure": {"cell": {"a": 11.438, "b": 5.717, "c": 13.856, "beta": 109.39}, "sites": [["C", "8f", 0.1525, 0.0801, 0.4837], ["C", "8f", 0.2243, 0.4489, 0.4322], ["H", "8f", 0.0491, 0.2159, 0.7243], ["H", "8f", 0.0866, 0.1767, 0.5102], ["H", "8f", 0.0825, 0.2378, 0.342], ["H", "8f", 0.1131, 0.0891, 0.9542], ["H", "8f", 0.1578, 0.457, 0.9589], ["H", "8f", 0.2233, 0.1232, 0.3639], ["H", "8f", 0.2365, 0.4608, 0.8669], ["O", "4e", 0, 0.891, 0.25], ["N", "8f", 0.168, 0.216, 0.3972], ["Br", "8f", 0.1154, 0.4273, 0.1577]], "relaxed_in": "r²SCAN+rVV10", "starting_structure": "a measured one from the Crystallography Open Database"}, "values": {"mean_charges_e": {"C": 0.27, "H": 0.27, "O": -1.22, "N": -1.1, "Br": -0.74}, "charges_of_unlike_sites_e": {"H1": 0.58, "H2": 0.09, "H3": 0.49, "H4": 0.08, "H5": 0.07, "H6": 0.48, "H7": 0.12}, "mean_basin_volumes_Å3": {"C": 8.0, "H": 4.4, "O": 20.1, "N": 9.8, "Br": 39.8}}, "ground_state": {"method": "r²SCAN+rVV10", "program": "our DFT code", "energy_above_hull_meV_per_atom": 101, "magnetic_order": "none"}, "run_times": {"this_property": ["Our DFT code, r²SCAN+rVV10 single point with Bader charges (46 atoms, 120 k-points): 18 s on 16 vCPUs (AMD EPYC)."]}}